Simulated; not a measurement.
{"material": "amorphous SiO₂/largely crystalline HfO₂ with an oxide layer of 75% B and 25% Ga", "family": "dipole layers between amorphous silica and largely crystalline hafnia", "design": {"dopant": "B", "codopant": "Ga", "share": 25}, "added_cations_1e14_per_cm2": {"B": 5.44, "Ga": 1.81}, "method": "Learned potentials made this structure. NEP89 quenched the two films, and PET-MAD relaxed them, and then, with every mass set to 25 u, melted the middle of the stack at 5000 K, held it at 3200 K for 4.5 ps, cooled it to 1400 K in 9 ps and then to 100 K, and relaxed it. r²SCAN at 500 eV (PAW, Γ point, dipole correction) then relaxed it for up to 12 steps, towards 0.12 eV/Å. Atoms tagged 0 stayed where the potentials put them, and those tagged 2 moved as one body. The undoped stacks' and crystalline oxides' values were calculated beforehand in the DFT code, with the same PAW files. A threshold shift is the vacuum step of a blank, which is the same stack with a layer of HfO₂, less this stack's.", "check_against_measurements": "This method missed its check: for six elements, differences between mean shifts were 0.32 V off, where 0.25 was allowed and predicting no change gives 0.44. That supports a large change's direction, and not its size. The other quantities are unchecked. No measured shift was compared for B. No measured shift was compared for Ga.", "limits": "There is no silicon channel, gate metal or fixed charge, and the layer was put at the interface by hand. The potentials have no explicit long-range electrostatics. PET-MAD's energies favour large dipoles more than r²SCAN's do, so it probably exaggerates differences between layers. The slab's free faces can set its gap. The melt's height is fixed by an assumed volume for each oxide, which the added thickness mostly repeats.", "note": "This is one small glass. Its step scatters from glass to glass by 0.6 to 1.2 V, depending on the layer, so only the mean of many is a prediction. A state's shares are as the DFT code divides it among the atoms, and another division would give other shares.", "zero_of_the_shifts": "The blank only adds HfO₂ to HfO₂, which should shift nothing, yet its vacuum step lies 0.26 ± 0.05 V from that of the stack with no layer, for an unknown cause. So the zero of these shifts is unsure by about that much, and those from the blank were mostly more negative than the measured ones.", "threshold_shift_of_all_cells_V": {"mean": 0.026, "standard_error": 0.08, "cells": 128, "mean_from_the_stack_with_no_layer": 0.29}, "r2SCAN": {"vacuum_step_hafnia_less_silica_eV": -2.353, "slab_gap_eV": 3.78, "highest_filled_state_shares": {"O": 0.96, "Si": 0.03, "Hf": 0.0, "B": 0.01, "Ga": 0.0}, "lowest_empty_state_shares": {"O": 0.39, "Si": 0.0, "Hf": 0.6, "B": 0.0, "Ga": 0.0}, "threshold_shift_V": 0.768, "largest_force_left_eV_per_angstrom": 0.058, "dopants": {"B": {"effective_coordination_number": 2.96, "oxygen_bond_angstrom": 1.367, "share_of_its_oxygens_on_Si": 0.4, "share_of_its_oxygens_on_Hf": 0.4}, "Ga": {"effective_coordination_number": 4.35, "oxygen_bond_angstrom": 1.86, "share_of_its_oxygens_on_Si": 0.22, "share_of_its_oxygens_on_Hf": 0.67}}, "Si_O_Si_bridges": 41, "oxygens_on_one_Si": 14, "O_O_bonds": 0}, "structure_from_the_learned_potentials": {"cell_angstrom": [10.5, 10.5, 29.0], "elements": "O O Si O O O O Si O O O Si O O O Si O Si Si O O O O O O O Si O Si Si O O O Si O O Si O Si O Si O O O O Si O O Si O Si O O O O Si O O Si O O Si Si O O Si Si O Si Si O O O Hf O Hf O Hf Hf Hf Hf Hf O O O O O Hf O O O O O O O Hf O Hf O Hf O Hf O O Hf O Hf O Hf O O O Hf O O O O Hf O O O O O Hf O Hf Hf O O O Hf O Hf O O O O Hf O Hf O O O O B O B O O O O B B O O Ga B O O O O O Ga B", "tags": "01110110011110011111010011011001010100000110011000001100011110110000110111122212122222121112121122212221112212111122212212121121121111112222212111111111111111111111", "positions_angstrom": [[8.967, 6.445, 8.456], [10.108, 0.13, 14.19], [1.344, 1.9, 11.066], [5.044, 6.927, 9.82], [9.405, 0.626, 8.342], [10.191, 4.342, 12.971], [9.257, 5.047, 10.597], [9.169, 3.607, 6.587], [5.308, 5.463, 5.628], [7.667, 5.666, 15.447], [6.043, 9.323, 10.405], [6.045, 7.744, 10.779], [2.95, 7.745, 11.761], [7.286, 8.563, 8.22], [1.901, 3.538, 7.869], [1.057, 0.422, 13.551], [8.639, 0.386, 11.039], [1.988, 4.322, 9.271], [9.668, 0.018, 9.824], [2.663, 9.526, 9.908], [4.008, 9.13, 7.709], [3.572, 4.755, 9.489], [6.119, 5.39, 8.061], [0.86, 5.498, 9.129], [4.22, 10.131, 11.814], [7.555, 1.313, 13.519], [3.455, 10.267, 8.704], [7.761, 5.252, 12.759], [2.829, 9.338, 11.515], [6.698, 5.622, 6.509], [3.082, 10.198, 5.547], [0.567, 0.745, 10.241], [2.336, 0.606, 7.88], [9.462, 7.988, 17.254], [7.866, 4.524, 6.162], [8.363, 2.905, 11.629], [9.377, 0.523, 6.715], [7.292, 7.122, 6.153], [1.704, 3.716, 6.266], [3.676, 7.601, 5.413], [1.979, 0.696, 6.286], [1.615, 9.848, 12.46], [5.466, 7.329, 12.24], [3.804, 6.419, 7.593], [4.608, 0.813, 9.227], [6.84, 5.051, 14.053], [6.249, 1.344, 11.23], [8.884, 2.026, 6.263], [8.414, 7.812, 9.13], [9.402, 3.874, 8.172], [4.685, 5.792, 8.784], [0.396, 0.261, 6.138], [1.231, 3.346, 10.348], [4.309, 1.906, 13.156], [2.661, 4.949, 5.704], [9.754, 5.168, 9.077], [0.123, 4.007, 5.905], [1.634, 4.222, 14.271], [7.732, 1.45, 11.883], [3.02, 3.732, 12.4], [7.588, 7.344, 10.477], [7.172, 8.71, 6.586], [8.912, 4.372, 12.0], [2.959, 1.728, 11.207], [8.358, 9.813, 6.217], [4.127, 9.036, 6.092], [3.829, 6.07, 6.01], [2.122, 2.226, 5.71], [3.946, 7.164, 12.909], [5.25, 0.21, 10.677], [5.762, 9.239, 5.92], [9.575, 8.889, 9.583], [4.078, 2.435, 15.993], [8.902, 1.326, 15.186], [5.23, 7.017, 18.33], [3.915, 9.436, 22.052], [0.413, 5.555, 23.532], [2.162, 1.6, 23.155], [9.337, 5.67, 19.431], [7.41, 4.192, 22.062], [5.694, 5.459, 19.415], [2.163, 6.852, 23.16], [9.153, 5.602, 21.58], [7.415, 8.0, 23.587], [9.151, 0.352, 21.569], [0.413, 7.998, 23.583], [0.346, 1.638, 19.554], [0.412, 4.189, 22.057], [7.324, 9.784, 19.91], [7.504, 4.692, 19.858], [4.107, 8.64, 16.988], [5.666, 8.322, 21.771], [3.828, 1.962, 19.751], [2.162, 5.601, 21.577], [8.564, 6.967, 18.177], [0.445, 2.959, 18.096], [7.41, 2.747, 23.584], [7.412, 9.438, 22.052], [9.159, 3.076, 21.768], [7.635, 3.07, 17.77], [9.162, 8.322, 21.768], [0.412, 9.437, 22.054], [7.407, 0.305, 23.526], [2.92, 7.326, 18.658], [2.238, 0.594, 19.499], [5.729, 3.987, 17.998], [9.158, 1.602, 23.154], [5.661, 3.076, 21.771], [3.882, 2.962, 17.953], [5.664, 5.604, 21.578], [3.936, 9.777, 19.958], [0.845, 1.797, 12.629], [3.21, 0.382, 16.391], [4.892, 0.023, 15.221], [3.914, 0.302, 23.525], [2.164, 3.073, 21.765], [0.413, 2.745, 23.578], [9.102, 0.31, 19.298], [5.66, 0.353, 21.567], [3.913, 7.997, 23.582], [4.784, 0.897, 17.776], [2.163, 8.322, 21.768], [9.304, 4.249, 17.929], [5.664, 6.851, 23.165], [6.672, 8.029, 15.716], [5.542, 1.902, 14.659], [5.661, 1.598, 23.155], [7.368, 1.689, 19.156], [3.931, 4.678, 19.881], [0.405, 0.305, 23.525], [5.593, 0.412, 19.507], [0.53, 9.625, 19.936], [2.084, 5.588, 19.463], [0.514, 6.846, 19.668], [2.182, 4.275, 17.936], [0.448, 4.299, 19.866], [7.41, 5.555, 23.542], [9.162, 6.853, 23.164], [3.91, 2.745, 23.584], [3.913, 4.189, 22.059], [2.16, 0.35, 21.572], [7.697, 10.193, 15.678], [3.913, 5.555, 23.534], [6.057, 3.72, 14.041], [7.846, 8.905, 15.666], [2.137, 1.806, 17.644], [2.637, 4.589, 13.385], [3.824, 8.173, 14.145], [9.378, 1.704, 17.393], [5.781, 6.289, 14.462], [3.297, 5.774, 13.427], [3.465, 2.451, 12.29], [6.754, 6.676, 15.333], [10.157, 2.962, 14.945], [2.086, 9.908, 17.88], [4.962, 8.734, 15.34], [4.091, 7.705, 17.976], [8.956, 8.14, 15.72], [9.289, 9.455, 17.937], [2.064, 0.537, 14.816], [7.193, 2.356, 16.018], [0.496, 7.579, 17.187], [1.254, 8.397, 18.626], [0.333, 3.781, 14.059]]}, "structure_after_r2SCAN": {"cell_angstrom": [10.5, 10.5, 29.0], "elements": "O O Si O O O O Si O O O Si O O O Si O Si Si O O O O O O O Si O Si Si O O O Si O O Si O Si O Si O O O O Si O O Si O Si O O O O Si O O Si O O Si Si O O Si Si O Si Si O O O Hf O Hf O Hf Hf Hf Hf Hf O O O O O Hf O O O O O O O Hf O Hf O Hf O Hf O O Hf O Hf O Hf O O O Hf O O O O Hf O O O O O Hf O Hf Hf O O O Hf O Hf O O O O Hf O Hf O O O O B O B O O O O B B O O Ga B O O O O O Ga B", "tags": "01110110011110011111010011011001010100000110011000001100011110110000110111122212122222121112121122212221112212111122212212121121121111112222212111111111111111111111", "positions_angstrom": [[8.967, 6.445, 8.456], [10.304, 0.184, 14.284], [1.412, 1.908, 11.058], [5.049, 6.915, 9.841], [9.405, 0.626, 8.342], [10.313, 4.397, 12.908], [9.268, 5.062, 10.585], [9.169, 3.607, 6.587], [5.308, 5.463, 5.628], [7.922, 5.833, 15.409], [6.054, 9.323, 10.373], [6.068, 7.749, 10.76], [3.019, 7.771, 11.792], [7.286, 8.563, 8.22], [1.901, 3.538, 7.869], [1.216, 0.491, 13.574], [8.736, 0.422, 11.048], [1.994, 4.331, 9.26], [9.727, 0.02, 9.808], [2.697, 9.537, 9.936], [4.008, 9.13, 7.709], [3.576, 4.756, 9.486], [6.119, 5.39, 8.061], [0.86, 5.498, 9.129], [4.287, 10.169, 11.826], [7.692, 1.317, 13.512], [3.455, 10.267, 8.704], [7.915, 5.394, 12.763], [2.902, 9.362, 11.534], [6.698, 5.622, 6.509], [3.082, 10.198, 5.547], [0.631, 0.742, 10.241], [2.336, 0.606, 7.88], [9.845, 8.201, 17.208], [7.866, 4.524, 6.162], [8.386, 2.965, 11.686], [9.377, 0.523, 6.715], [7.292, 7.122, 6.153], [1.704, 3.716, 6.266], [3.676, 7.601, 5.413], [1.979, 0.696, 6.286], [1.714, 9.877, 12.505], [5.548, 7.369, 12.256], [3.804, 6.419, 7.593], [4.608, 0.813, 9.227], [7.026, 5.198, 14.07], [6.339, 1.328, 11.202], [8.884, 2.026, 6.263], [8.414, 7.812, 9.13], [9.402, 3.874, 8.172], [4.685, 5.792, 8.784], [0.396, 0.261, 6.138], [1.267, 3.348, 10.348], [4.522, 2.059, 13.078], [2.661, 4.949, 5.704], [9.754, 5.168, 9.077], [0.123, 4.007, 5.905], [1.734, 4.354, 14.258], [7.814, 1.475, 11.863], [3.082, 3.795, 12.39], [7.608, 7.349, 10.481], [7.172, 8.71, 6.586], [8.987, 4.425, 12.004], [3.033, 1.768, 11.228], [8.358, 9.813, 6.217], [4.127, 9.036, 6.092], [3.829, 6.07, 6.01], [2.122, 2.226, 5.71], [4.037, 7.222, 12.928], [5.295, 0.224, 10.654], [5.762, 9.239, 5.92], [9.585, 8.892, 9.584], [4.38, 2.551, 15.91], [9.111, 1.441, 15.195], [5.636, 7.234, 18.285], [4.369, 9.676, 21.983], [0.867, 5.794, 23.463], [2.616, 1.839, 23.086], [9.763, 5.87, 19.359], [7.864, 4.432, 21.993], [6.122, 5.668, 19.34], [2.617, 7.091, 23.091], [9.607, 5.842, 21.511], [7.869, 8.239, 23.517], [9.605, 0.591, 21.5], [0.867, 8.237, 23.513], [0.756, 1.85, 19.496], [0.866, 4.428, 21.988], [7.768, 10.008, 19.849], [7.935, 4.894, 19.796], [4.464, 8.792, 16.904], [6.12, 8.561, 21.702], [4.3, 2.163, 19.669], [2.616, 5.841, 21.507], [8.959, 7.195, 18.164], [0.855, 3.159, 18.042], [7.864, 2.986, 23.515], [7.866, 9.677, 21.983], [9.613, 3.315, 21.699], [8.026, 3.285, 17.693], [9.616, 8.561, 21.699], [0.866, 9.676, 21.984], [7.861, 0.544, 23.457], [3.318, 7.525, 18.606], [2.666, 0.776, 19.424], [6.127, 4.204, 17.926], [9.612, 1.841, 23.085], [6.115, 3.315, 21.701], [4.305, 3.125, 17.852], [6.118, 5.843, 21.509], [4.368, 9.978, 19.893], [0.923, 1.823, 12.625], [3.52, 0.545, 16.297], [5.133, 0.127, 15.077], [4.368, 0.542, 23.456], [2.618, 3.312, 21.696], [0.867, 2.985, 23.508], [9.5, 0.549, 19.224], [6.114, 0.592, 21.497], [4.367, 8.236, 23.513], [5.148, 1.044, 17.683], [2.617, 8.562, 21.699], [9.722, 4.452, 17.858], [6.118, 7.09, 23.096], [6.942, 8.202, 15.592], [5.804, 2.004, 14.536], [6.114, 1.837, 23.086], [7.747, 1.918, 19.089], [4.371, 4.908, 19.832], [0.858, 0.544, 23.456], [6.002, 0.631, 19.414], [0.99, 9.834, 19.88], [2.525, 5.782, 19.393], [0.94, 7.04, 19.588], [2.616, 4.452, 17.882], [0.884, 4.509, 19.798], [7.863, 5.795, 23.473], [9.615, 7.092, 23.095], [4.363, 2.984, 23.515], [4.367, 4.428, 21.99], [2.614, 0.589, 21.503], [7.925, 10.352, 15.825], [4.366, 5.794, 23.465], [6.274, 3.852, 14.041], [8.101, 9.067, 15.698], [2.534, 1.984, 17.618], [2.755, 4.665, 13.378], [3.932, 8.243, 14.16], [9.731, 1.895, 17.366], [5.96, 6.407, 14.539], [3.479, 5.808, 13.459], [3.578, 2.535, 12.257], [7.003, 6.839, 15.308], [10.29, 3.083, 14.907], [2.473, 10.085, 17.818], [5.194, 8.834, 15.206], [4.482, 7.897, 17.914], [9.221, 8.319, 15.724], [9.744, 9.672, 17.893], [2.281, 0.688, 14.782], [7.464, 2.526, 15.994], [0.874, 7.778, 17.092], [1.636, 8.58, 18.55], [0.451, 3.895, 14.016]]}, "run_times": ["melt and quench of 2 cells with the learned potential PET-MAD, 64 runs (164 atoms): 2,203 to 5,410 s each on 4 vCPUs (AMD EPYC, Intel Xeon).", "r²SCAN relaxation, 128 runs (164 atoms): 99 to 746 s each on 16 vCPUs (AMD EPYC, Intel Xeon).", "HSE06 single point, 4 runs (164 atoms): 382 to 985 s each on 16 vCPUs (AMD EPYC, Intel Xeon)."]}